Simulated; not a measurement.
{"material": "amorphous SiO₂/largely crystalline HfO₂ with an oxide layer of 50% B and 50% Sc", "family": "dipole layers between amorphous silica and largely crystalline hafnia", "design": {"dopant": "B", "codopant": "Sc", "share": 50}, "added_cations_1e14_per_cm2": {"B": 3.63, "Sc": 3.63}, "method": "Learned potentials made this structure. NEP89 quenched the two films, and PET-MAD relaxed them, and then, with every mass set to 25 u, melted the middle of the stack at 5000 K, held it at 3200 K for 4.5 ps, cooled it to 1400 K in 9 ps and then to 100 K, and relaxed it. r²SCAN at 500 eV (PAW, Γ point, dipole correction) then relaxed it for up to 12 steps, towards 0.12 eV/Å. Atoms tagged 0 stayed where the potentials put them, and those tagged 2 moved as one body. The undoped stacks' and crystalline oxides' values were calculated beforehand in the DFT code, with the same PAW files. A threshold shift is the vacuum step of a blank, which is the same stack with a layer of HfO₂, less this stack's.", "check_against_measurements": "This method missed its check: for six elements, differences between mean shifts were 0.32 V off, where 0.25 was allowed and predicting no change gives 0.44. That supports a large change's direction, and not its size. The other quantities are unchecked. No measured shift was compared for B. Measured with Sc alone, in other stacks: −0.05 V for a whole film of its oxide, with fixed charge taken out (Adachi et al., ECS Transactions 11(4), 157, 2007).", "limits": "There is no silicon channel, gate metal or fixed charge, and the layer was put at the interface by hand. The potentials have no explicit long-range electrostatics. PET-MAD's energies favour large dipoles more than r²SCAN's do, so it probably exaggerates differences between layers. The slab's free faces can set its gap. The melt's height is fixed by an assumed volume for each oxide, which the added thickness mostly repeats.", "note": "This is one small glass. Its step scatters from glass to glass by 0.6 to 1.2 V, depending on the layer, so only the mean of many is a prediction. A state's shares are as the DFT code divides it among the atoms, and another division would give other shares.", "zero_of_the_shifts": "The blank only adds HfO₂ to HfO₂, which should shift nothing, yet its vacuum step lies 0.26 ± 0.05 V from that of the stack with no layer, for an unknown cause. So the zero of these shifts is unsure by about that much, and those from the blank were mostly more negative than the measured ones. This layer's mean shift is negative from the blank and positive from the stack with no layer, so the calculation doesn't show which way it moves a threshold.", "threshold_shift_of_all_cells_V": {"mean": -0.208, "standard_error": 0.075, "cells": 126, "mean_from_the_stack_with_no_layer": 0.061}, "r2SCAN": {"vacuum_step_hafnia_less_silica_eV": -1.562, "slab_gap_eV": 4.305, "highest_filled_state_shares": {"O": 0.95, "Si": 0.0, "Hf": 0.05, "B": 0.0, "Sc": 0.0}, "lowest_empty_state_shares": {"O": 0.37, "Si": 0.0, "Hf": 0.54, "B": 0.0, "Sc": 0.09}, "threshold_shift_V": -0.334, "largest_force_left_eV_per_angstrom": 0.073, "dopants": {"B": {"effective_coordination_number": 2.94, "oxygen_bond_angstrom": 1.37, "share_of_its_oxygens_on_Si": 0.5, "share_of_its_oxygens_on_Hf": 0.42}, "Sc": {"effective_coordination_number": 4.7, "oxygen_bond_angstrom": 2.066, "share_of_its_oxygens_on_Si": 0.45, "share_of_its_oxygens_on_Hf": 0.68}}, "Si_O_Si_bridges": 39, "oxygens_on_one_Si": 19, "O_O_bonds": 0}, "structure_from_the_learned_potentials": {"cell_angstrom": [10.5, 10.5, 29.0], "elements": "O O O O Si Si O Si Si Si Si O O Si O O O O Si O O O Si O O O Si Si O Si Si Si Si O O O O Si O O O Si O Si O O O O Si O O O O O O Si Si O Si O O O O O Si O O O O Si O O Hf O O O O O O O O O O O O O O Hf O Hf O Hf O O Hf O O O O O Hf Hf O Hf O O O O O Hf O Hf Hf Hf O Hf O Hf O Hf O O O O O O Hf Hf Hf O Hf O O O Hf Hf Hf O O O O Hf Hf O O O O B Sc O O O O Sc B O O B O B Sc O O Sc", "tags": "11100110101111110100100100100100010101110111101110000011010011101010010111211112112221122211221212112121222222211222121212121112221211212112111211111111111111111111", "positions_angstrom": [[1.736, 4.06, 11.137], [0.24, 5.258, 14.114], [2.179, 1.513, 12.288], [1.158, 9.436, 7.405], [10.282, 9.322, 8.212], [5.713, 3.425, 17.0], [4.68, 2.192, 13.499], [3.871, 9.848, 6.72], [3.839, 3.016, 14.687], [7.702, 5.45, 6.671], [3.57, 0.322, 9.56], [2.798, 3.991, 15.757], [4.361, 6.966, 11.0], [9.694, 4.117, 13.516], [5.985, 6.453, 15.345], [8.978, 3.61, 14.901], [6.388, 6.367, 6.472], [10.468, 0.807, 15.545], [8.786, 3.986, 9.064], [4.925, 8.612, 6.55], [10.235, 4.573, 9.49], [4.45, 1.598, 9.041], [5.206, 7.167, 7.233], [1.044, 6.63, 10.59], [5.641, 7.363, 8.798], [8.546, 9.056, 5.632], [4.556, 7.128, 15.22], [4.771, 2.083, 7.528], [7.656, 3.997, 5.937], [1.177, 5.085, 10.008], [1.164, 9.407, 5.794], [3.706, 4.853, 8.128], [9.131, 0.048, 6.035], [4.826, 4.921, 9.309], [3.899, 6.18, 7.192], [9.985, 8.177, 12.149], [9.299, 10.493, 7.664], [7.33, 4.427, 11.544], [8.354, 9.962, 13.35], [5.776, 4.826, 17.966], [9.624, 7.906, 7.751], [0.611, 8.136, 10.984], [2.766, 3.817, 13.463], [9.863, 9.604, 12.96], [4.181, 10.157, 10.864], [0.422, 7.996, 5.386], [1.885, 9.098, 11.594], [7.964, 3.518, 10.357], [5.417, 6.276, 10.024], [3.931, 3.467, 7.296], [6.352, 2.299, 7.396], [4.395, 0.877, 6.485], [0.125, 0.099, 5.328], [2.744, 9.601, 5.535], [8.601, 4.756, 12.524], [1.514, 0.284, 11.418], [9.46, 7.758, 6.115], [6.718, 5.784, 10.902], [7.792, 2.586, 6.742], [8.871, 6.288, 5.895], [6.66, 1.293, 12.569], [10.468, 0.249, 11.935], [0.172, 3.003, 12.886], [8.246, 1.367, 5.752], [6.764, 10.328, 13.266], [8.867, 2.793, 7.953], [1.976, 0.684, 9.917], [2.251, 5.004, 8.827], [7.91, 5.144, 8.277], [1.728, 3.068, 12.406], [3.472, 9.816, 8.308], [0.064, 9.069, 9.774], [2.222, 5.592, 14.75], [4.797, 8.78, 15.437], [1.485, 9.542, 23.669], [2.974, 8.171, 18.117], [1.092, 5.939, 16.396], [8.406, 5.094, 17.558], [5.923, 2.918, 19.806], [6.728, 6.044, 23.672], [8.579, 7.968, 17.938], [4.434, 2.699, 17.768], [1.8, 7.792, 21.852], [9.543, 9.547, 23.619], [9.539, 6.051, 23.627], [8.49, 0.486, 17.847], [0.181, 8.545, 17.061], [5.58, 0.794, 23.241], [4.33, 4.301, 21.659], [8.172, 6.047, 22.15], [5.458, 0.168, 17.568], [4.432, 8.131, 19.584], [4.33, 0.794, 21.654], [7.055, 4.296, 21.856], [7.584, 4.046, 19.168], [7.054, 0.795, 21.856], [3.62, 6.124, 19.77], [4.286, 6.054, 23.617], [8.234, 5.976, 20.02], [2.482, 4.26, 18.362], [5.584, 4.296, 23.244], [9.598, 0.673, 19.538], [7.054, 7.796, 21.859], [4.266, 4.087, 19.502], [1.803, 0.794, 21.852], [9.582, 0.795, 21.666], [9.542, 2.545, 23.621], [6.728, 9.546, 23.672], [1.8, 4.298, 21.846], [2.918, 9.543, 22.136], [4.287, 9.546, 23.609], [1.575, 9.705, 18.16], [4.512, 0.922, 19.403], [0.337, 0.794, 23.247], [9.581, 4.298, 21.667], [5.579, 7.795, 23.244], [0.638, 1.178, 18.321], [0.338, 4.294, 23.248], [0.647, 6.534, 19.131], [0.335, 7.792, 23.25], [3.132, 9.755, 19.979], [1.484, 6.04, 23.67], [8.312, 9.516, 20.014], [1.484, 2.547, 23.663], [5.961, 7.686, 18.377], [3.208, 2.446, 20.047], [9.812, 5.044, 16.172], [2.92, 6.045, 22.139], [8.17, 9.546, 22.148], [4.287, 2.546, 23.608], [2.117, 2.582, 17.291], [6.728, 2.545, 23.668], [0.403, 9.422, 14.204], [3.015, 0.705, 17.909], [8.172, 2.545, 22.146], [9.615, 7.588, 19.656], [2.919, 2.547, 22.134], [7.203, 2.835, 17.261], [8.652, 2.522, 19.879], [9.582, 7.792, 21.666], [0.19, 3.32, 16.912], [2.247, 6.25, 18.044], [7.03, 9.55, 18.295], [4.329, 7.794, 21.656], [0.281, 9.391, 19.643], [1.93, 9.959, 15.972], [3.605, 6.955, 13.875], [0.758, 10.235, 15.261], [4.149, 8.557, 12.007], [9.127, 7.006, 15.918], [6.188, 3.611, 12.341], [3.501, 6.466, 16.263], [5.895, 9.106, 12.737], [3.916, 0.091, 16.182], [6.122, 9.336, 15.521], [7.061, 8.795, 16.27], [3.134, 1.739, 15.465], [9.53, 7.905, 16.864], [5.248, 3.552, 15.456], [5.833, 2.366, 12.808], [9.21, 1.915, 16.499], [5.69, 9.771, 19.867], [6.245, 0.035, 14.852], [7.062, 6.658, 16.981]]}, "structure_after_r2SCAN": {"cell_angstrom": [10.5, 10.5, 29.0], "elements": "O O O O Si Si O Si Si Si Si O O Si O O O O Si O O O Si O O O Si Si O Si Si Si Si O O O O Si O O O Si O Si O O O O Si O O O O O O Si Si O Si O O O O O Si O O O O Si O O Hf O O O O O O O O O O O O O O Hf O Hf O Hf O O Hf O O O O O Hf Hf O Hf O O O O O Hf O Hf Hf Hf O Hf O Hf O Hf O O O O O O Hf Hf Hf O Hf O O O Hf Hf Hf O O O O Hf Hf O O O O B Sc O O O O Sc B O O B O B Sc O O Sc", "tags": "11100110101111110100100100100100010101110111101110000011010011101010010111211112112221122211221212112121222222211222121212121112221211212112111211111111111111111111", "positions_angstrom": [[1.628, 4.165, 11.2], [0.047, 5.555, 14.176], [2.098, 1.664, 12.325], [1.158, 9.436, 7.405], [10.282, 9.322, 8.212], [5.46, 3.888, 17.147], [4.616, 2.452, 13.657], [3.871, 9.848, 6.72], [3.718, 3.341, 14.756], [7.702, 5.45, 6.671], [3.567, 0.333, 9.557], [2.595, 4.401, 15.829], [4.338, 6.979, 11.016], [9.59, 4.318, 13.618], [5.696, 6.895, 15.487], [8.78, 3.943, 14.997], [6.388, 6.367, 6.472], [10.023, 1.111, 15.596], [8.786, 3.986, 9.064], [4.925, 8.612, 6.55], [10.225, 4.616, 9.469], [4.45, 1.598, 9.041], [5.206, 7.167, 7.233], [1.018, 6.71, 10.594], [5.641, 7.363, 8.798], [8.546, 9.056, 5.632], [4.284, 7.574, 15.274], [4.771, 2.083, 7.528], [7.656, 3.997, 5.937], [1.156, 5.152, 10.001], [1.164, 9.407, 5.794], [3.706, 4.853, 8.128], [9.131, 0.048, 6.035], [4.814, 4.933, 9.318], [3.899, 6.18, 7.192], [9.992, 8.319, 12.193], [9.299, 10.493, 7.664], [7.3, 4.481, 11.525], [8.222, 10.134, 13.121], [5.498, 5.342, 18.032], [9.624, 7.906, 7.751], [0.6, 8.228, 11.008], [2.674, 4.036, 13.53], [9.762, 9.799, 12.892], [4.17, 10.174, 10.862], [0.422, 7.996, 5.386], [1.852, 9.218, 11.629], [7.955, 3.541, 10.367], [5.392, 6.298, 10.027], [3.931, 3.467, 7.296], [6.352, 2.299, 7.396], [4.395, 0.877, 6.485], [0.125, 0.099, 5.328], [2.744, 9.601, 5.535], [8.554, 4.834, 12.51], [1.494, 0.415, 11.426], [9.46, 7.758, 6.115], [6.719, 5.839, 10.868], [7.792, 2.586, 6.742], [8.871, 6.288, 5.895], [6.387, 1.393, 12.474], [10.424, 0.392, 11.85], [0.135, 3.191, 13.112], [8.246, 1.367, 5.752], [6.629, 10.465, 13.2], [8.867, 2.793, 7.953], [1.998, 0.763, 9.931], [2.251, 5.004, 8.827], [7.91, 5.144, 8.277], [1.651, 3.224, 12.504], [3.472, 9.816, 8.308], [0.054, 9.122, 9.777], [1.983, 5.963, 14.851], [4.526, 9.241, 15.434], [1.179, 10.097, 23.82], [2.668, 8.725, 18.21], [0.808, 6.363, 16.46], [8.172, 5.561, 17.672], [5.669, 3.592, 19.973], [6.422, 6.599, 23.822], [8.246, 8.428, 18.081], [4.176, 3.186, 17.941], [1.494, 8.347, 22.003], [9.237, 10.102, 23.77], [9.233, 6.606, 23.777], [8.122, 0.956, 18.004], [-0.136, 8.972, 17.248], [5.274, 1.349, 23.391], [4.024, 4.856, 21.81], [7.866, 6.602, 22.3], [5.077, 0.605, 17.673], [4.094, 8.647, 19.722], [4.024, 1.349, 21.805], [6.75, 4.851, 22.007], [7.339, 4.576, 19.312], [6.749, 1.35, 22.006], [3.294, 6.671, 19.89], [3.98, 6.609, 23.768], [7.94, 6.523, 20.161], [2.237, 4.816, 18.414], [5.278, 4.851, 23.394], [9.237, 1.18, 19.682], [6.748, 8.351, 22.009], [3.982, 4.642, 19.638], [1.497, 1.349, 22.002], [9.276, 1.35, 21.816], [9.236, 3.1, 23.771], [6.423, 10.101, 23.822], [1.494, 4.853, 21.997], [2.612, 10.098, 22.286], [3.981, 10.102, 23.76], [1.198, 10.222, 18.289], [4.119, 1.405, 19.531], [0.031, 1.349, 23.397], [9.275, 4.853, 21.817], [5.274, 8.35, 23.395], [0.196, 1.665, 18.347], [0.032, 4.85, 23.398], [0.355, 7.071, 19.265], [0.029, 8.348, 23.401], [2.793, 10.301, 20.117], [1.178, 6.595, 23.821], [7.976, 10.028, 20.163], [1.179, 3.102, 23.814], [5.642, 8.143, 18.595], [2.917, 3.004, 20.182], [9.514, 5.482, 16.22], [2.614, 6.6, 22.289], [7.864, 10.101, 22.299], [3.981, 3.101, 23.759], [1.881, 3.126, 17.371], [6.423, 3.1, 23.818], [0.184, 9.781, 14.236], [2.632, 1.225, 18.04], [7.866, 3.1, 22.297], [9.308, 8.117, 19.797], [2.613, 3.102, 22.284], [6.946, 3.319, 17.44], [8.366, 3.043, 20.03], [9.276, 8.347, 21.816], [-0.023, 3.803, 16.971], [1.915, 6.795, 18.123], [6.68, 10.031, 18.428], [4.023, 8.349, 21.807], [-0.046, 9.935, 19.801], [1.547, 10.417, 16.092], [3.396, 7.289, 13.908], [0.398, 10.611, 15.32], [4.083, 8.588, 12.017], [8.838, 7.461, 16.046], [6.126, 3.736, 12.346], [3.176, 6.992, 16.318], [5.768, 9.18, 12.826], [3.526, 0.427, 16.347], [5.893, 9.718, 15.547], [6.692, 9.204, 16.467], [2.957, 2.131, 15.584], [9.203, 8.345, 17.016], [5.037, 3.955, 15.585], [5.697, 2.525, 12.836], [8.995, 2.316, 16.676], [5.348, 10.305, 20.0], [6.246, 0.278, 14.784], [6.727, 7.099, 17.162]]}, "run_times": ["melt and quench of 2 cells with the learned potential PET-MAD, 64 runs (164 atoms): 2,344 to 6,112 s each on 4 vCPUs (AMD EPYC, Intel Xeon).", "r²SCAN relaxation, 128 runs (164 atoms): 100 to 1,274 s each on 16 vCPUs (AMD EPYC, Intel Xeon).", "HSE06 single point, 4 runs (164 atoms): 484 to 896 s each on 16 vCPUs (AMD EPYC, Intel Xeon)."]}